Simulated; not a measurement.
{"material": "amorphous B₇₂Si₂₀C₈ at 2.234 g/cm³", "family": "covalent amorphous films", "design": {"base": "B", "second": "C", "second_percent": 8, "third": "Si", "third_percent": 20, "fourth": null, "fourth_percent": 0, "packing": 91}, "nominal_atomic_percent": {"B": 72.0, "C": 8.0, "Si": 20.0}, "method": "One cell of this glass, which learned potentials quenched from the melt and DFT then relaxed. One cell's values scatter about the glass's. Springs hindered gas molecules from forming while it was hot, and where there is Si they also hinder any O from bonding to C or H. The density is an input. So fast a quench leaves far more dangling bonds than a real film has, and the composition may really crystallise or unmix. VASP then calculated the cells in r²SCAN+rVV10 at one k-point, without spin. A cell counts as relaxed if no force is over 0.15 eV/Å. A learned potential proposes how the ions follow a strain or a field, and directions in which it slides are pinned. That can leave one cell's modulus a fifth too high. The moduli are Voigt's averages, an upper bound. Neighbours are counted within 0.4 Å of the sum of their covalent radii but not across four-membered rings, and their means are over the atoms other than hydrogen. The mean bond length averages each kind of bond's median, and leaves out bonds to hydrogen. The formation energy is from the elements' crystals and molecules, whose runs had their own cutoff and k-meshes, with no correction. The electrons' responses are plain r²SCAN's. The spectrum is of independent electrons on a finer mesh, with the empty bands raised by HSE06's shift. The index is at 633 nm, from ε∞ in a finite field, with that spectrum's dispersion. A defect's absorption can pull a cell's index below √ε∞.", "check_against_measurements": {"summary": "Against measurements on deposited films, at their measured densities, this method's mean error, and its root-mean-square error in a change, were: Young's modulus 15% high and 31% (9 cases, and 4 with no value); index 31% high and 76% (10 cases, and 7 with no value); dielectric constant κ 4% low and 23% (13 cases, and 1 with no value). Over amorphous materials of all sorts, they were 1% high and 2% for 50 bond lengths, and 1% high and 13% for 53 coordination numbers. The index did no better than predicting no change. No formation energy or thermal conductivity was compared.", "properties": {"Young's modulus": {"bar": "missed, with an error in a change of 31%, against a bar of 22% and 143% for predicting no change", "least_change_taken_as_resolved": "37%"}, "dielectric constant κ": {"bar": "missed, with an error in a change of 23%, against a bar of 15% and 40% for predicting no change", "least_change_taken_as_resolved": "27%"}, "mean bond length": {"bar": "missed, with an error in a change of 2.7% among films, against a bar of 2% and 22% for predicting no change", "least_change_taken_as_resolved": "4%"}, "mean coordination number": {"bar": "missed, with an error in a change of 13% (15% among films), against a bar of 10% and 69% for predicting no change", "least_change_taken_as_resolved": "17%"}}, "failed": {"refractive index": "an error in a change of 76%, against a bar of 3.5% and 18% for predicting no change"}}, "atoms_in_the_cell": {"B": 72, "C": 8, "Si": 20}, "density_g_per_cm3": 2.234, "youngs_modulus_gpa": 221.937, "mean_coordination": 5.08, "mean_bond_length_angstrom": 1.869, "formation_energy_ev_per_atom": 0.28, "pressure_gpa": -6.086, "bulk_modulus_gpa": 121.025, "shear_modulus_gpa": 92.91, "failures": [], "structure_from_the_learned_potential": {"cubic_cell_side_angstrom": 10.22, "positions_angstrom": {"B": [[1.794, 7.021, 5.132], [6.657, 0.475, 1.451], [2.992, 5.055, 1.639], [3.715, 7.581, 2.817], [4.998, 8.635, 0.003], [8.87, 6.01, 9.178], [4.328, 6.239, 1.735], [7.201, 6.15, 10.038], [2.24, 0.922, 1.405], [6.538, 1.142, 3.099], [5.348, 0.096, 0.301], [9.058, 7.075, 4.959], [2.868, 5.739, 7.317], [9.603, 0.872, 3.289], [0.321, 0.397, 6.589], [0.738, 1.851, 5.774], [8.474, 7.703, 3.538], [3.441, 5.863, 3.177], [0.141, 2.38, 2.636], [2.033, 7.468, 0.436], [1.175, 3.12, 8.562], [6.427, 7.856, 2.454], [7.439, 6.838, 4.717], [1.603, 5.77, 0.812], [6.752, 7.868, 10.013], [3.255, 6.165, 0.321], [2.309, 8.202, 1.998], [8.477, 7.462, 0.011], [0.932, 1.506, 4.035], [6.072, 7.537, 7.097], [9.313, 2.372, 9.819], [2.473, 4.281, 6.564], [7.072, 2.078, 6.721], [3.37, 5.308, 5.619], [3.756, 7.738, 0.941], [8.427, 5.675, 7.349], [8.131, 1.122, 4.105], [6.196, 8.972, 1.198], [8.151, 2.383, 5.388], [2.12, 7.061, 3.408], [4.033, 8.8, 4.064], [5.483, 2.285, 4.13], [10.066, 9.771, 2.115], [6.703, 5.926, 7.007], [9.581, 1.15, 1.531], [4.097, 0.05, 7.461], [5.083, 9.775, 8.827], [1.172, 4.679, 7.625], [0.257, 6.85, 5.749], [6.482, 3.049, 5.396], [7.816, 7.186, 6.461], [7.316, 5.158, 8.558], [0.757, 0.176, 0.754], [4.454, 3.551, 3.808], [1.513, 5.538, 2.589], [1.866, 2.179, 2.608], [1.446, 3.031, 6.854], [9.427, 7.051, 7.263], [1.601, 9.67, 2.138], [10.061, 5.433, 6.737], [7.985, 0.663, 5.906], [0.719, 9.993, 3.635], [9.454, 7.956, 8.826], [6.083, 8.371, 8.562], [8.029, 1.42, 0.885], [0.862, 1.994, 1.026], [5.937, 6.407, 8.586], [5.065, 0.621, 4.09], [7.187, 2.629, 3.849], [2.321, 0.58, 3.265], [7.881, 8.789, 9.049], [8.608, 8.635, 7.38]], "C": [[6.95, 8.059, 3.849], [0.454, 2.927, 9.921], [9.159, 9.879, 6.499], [3.68, 0.0, 3.832], [2.998, 6.794, 6.142], [7.892, 2.083, 9.687], [4.221, 4.973, 4.353], [1.096, 7.017, 1.887]], "Si": [[6.779, 9.804, 4.485], [0.372, 4.9, 9.692], [9.486, 7.834, 1.825], [2.027, 9.898, 7.623], [4.026, 1.555, 0.574], [5.451, 1.005, 6.126], [4.316, 8.127, 6.02], [7.139, 0.314, 9.582], [2.982, 2.011, 7.844], [9.775, 3.753, 5.472], [10.17, 8.834, 5.124], [7.671, 4.582, 3.199], [10.128, 4.302, 3.22], [6.88, 3.104, 8.457], [6.374, 5.921, 1.671], [1.006, 8.867, 9.504], [4.111, 5.527, 8.88], [3.488, 3.233, 2.108], [6.042, 5.04, 5.271], [4.553, 3.174, 9.085]]}}, "structure_relaxed_by_dft": {"cubic_cell_side_angstrom": 10.22, "positions_angstrom": {"B": [[1.718, 7.067, 5.167], [6.746, 0.522, 1.415], [3.086, 4.982, 1.772], [3.707, 7.567, 2.871], [5.011, 8.6, 0.078], [8.841, 5.919, 9.238], [4.364, 6.218, 1.826], [7.189, 6.145, 10.056], [2.314, 0.896, 1.425], [6.568, 1.133, 3.023], [5.378, 0.049, 0.327], [8.999, 7.118, 4.958], [2.799, 5.775, 7.404], [9.626, 0.868, 3.242], [0.296, 0.39, 6.579], [0.756, 1.806, 5.755], [8.453, 7.764, 3.543], [3.415, 5.863, 3.268], [0.232, 2.378, 2.632], [2.058, 7.388, 0.465], [1.157, 3.126, 8.573], [6.611, 7.903, 2.418], [7.369, 6.93, 4.715], [1.642, 5.676, 0.872], [6.77, 7.832, 10.002], [3.302, 6.084, 0.403], [2.318, 8.172, 2.013], [8.495, 7.421, 10.214], [0.953, 1.465, 4.026], [6.032, 7.498, 7.099], [9.269, 2.313, 9.904], [2.315, 4.409, 6.518], [6.835, 2.199, 6.546], [3.263, 5.465, 5.691], [3.763, 7.694, 0.985], [8.404, 5.663, 7.398], [8.134, 1.168, 4.041], [6.264, 8.986, 1.15], [8.04, 2.447, 5.291], [2.112, 7.068, 3.453], [3.986, 8.751, 4.125], [5.469, 2.387, 3.689], [10.08, 9.747, 2.081], [6.69, 5.889, 7.046], [9.677, 1.152, 1.49], [4.122, 10.127, 7.464], [5.1, 9.741, 8.857], [1.141, 4.667, 7.713], [0.191, 6.802, 5.757], [6.316, 3.192, 5.087], [7.758, 7.212, 6.488], [7.291, 5.123, 8.581], [0.837, 0.152, 0.749], [4.793, 3.755, 4.272], [1.564, 5.517, 2.65], [1.986, 2.134, 2.678], [1.309, 3.111, 6.773], [9.381, 7.036, 7.226], [1.625, 9.636, 2.132], [9.98, 5.369, 6.767], [7.949, 0.714, 5.846], [0.722, 9.962, 3.611], [9.477, 7.946, 8.82], [6.069, 8.324, 8.563], [8.091, 1.454, 0.765], [0.96, 1.988, 1.022], [5.929, 6.361, 8.62], [5.028, 0.754, 4.072], [7.233, 2.672, 3.638], [2.332, 0.521, 3.282], [7.892, 8.758, 9.032], [8.619, 8.622, 7.37]], "C": [[6.926, 8.179, 3.856], [0.433, 2.88, 9.939], [9.113, 9.922, 6.507], [3.719, 10.192, 3.846], [2.894, 6.89, 6.278], [7.874, 2.049, 9.541], [4.204, 5.119, 4.508], [1.113, 6.978, 1.908]], "Si": [[6.753, 9.875, 4.492], [0.376, 4.833, 9.737], [9.488, 7.814, 1.805], [2.008, 9.865, 7.64], [4.115, 1.599, 0.652], [5.406, 0.841, 6.137], [4.266, 8.173, 6.135], [7.148, 0.287, 9.499], [2.848, 1.986, 7.758], [9.733, 3.746, 5.442], [10.176, 8.812, 5.088], [7.823, 4.474, 2.899], [10.163, 4.309, 3.182], [6.788, 3.107, 8.377], [6.397, 5.965, 1.707], [1.031, 8.809, 9.517], [4.099, 5.487, 8.917], [3.702, 3.154, 2.346], [6.112, 5.294, 5.188], [4.483, 3.101, 9.037]]}}, "run_times": ["melt and quenches on learned NEPs in LAMMPS, and an anneal on PET-MAD-S 1.6, 6 runs (100 atoms): 2,619 to 3,613 s each on 4 vCPUs (AMD EPYC, Intel Xeon).", "r²SCAN+rVV10 relaxation in VASP, 6 runs (100 atoms): 374 to 924 s each on 16 vCPUs (AMD EPYC).", "r²SCAN response to a field in VASP, 2 runs (100 atoms): 621 to 1,176 s each on 16 vCPUs (AMD EPYC, Intel Xeon).", "r²SCAN+rVV10 force constants in VASP, 2 runs (100 atoms): 407 to 590 s each on 16 vCPUs (AMD EPYC).", "r²SCAN+rVV10 elastic constants in VASP, 6 runs (100 atoms): 467 to 1,937 s each on 16 vCPUs (AMD EPYC, Intel Xeon).", "HSE06 levels in VASP, 4 runs (100 atoms): 60 to 88 s each on 16 vCPUs (AMD EPYC, Intel Xeon).", "r²SCAN optical spectrum in VASP, 4 runs (100 atoms): 132 to 252 s each on 16 vCPUs (AMD EPYC).", "r²SCAN response to a field in VASP, with no result, 2 runs: 35 to 2,140 s each on 16 vCPUs (AMD EPYC, Intel Xeon)."]}